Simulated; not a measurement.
{"formula": "Au5Zn3", "space_group": "Cmmm", "property": "Bader charges", "method": {"name": "r²SCAN, with Bader's analysis of the density", "program": "our DFT code", "known_error": "In our tests on over 100 crystals, our DFT code's and VASP's mean charges of an element differed by 0.01 e in the median, and by about 0.3 e at most, in perchlorates, where our DFT code's match a calculation with all the electrons."}, "notes": ["Sites are numbered by element in the order of the structure's list, and are given only where an element's atoms differ by 0.05 e or more.", "A Bader charge is not an oxidation state: in a salt it's usually smaller, and in an alloy it also counts how the atoms share the space.", "Our own script averages the atoms' charges, and gives any maximum of the density on a bond between two like atoms of a non-metal or metalloid to those atoms.", "Electrons between the atoms, as in an electride, count as an atom's unless the density has a maximum there.", "The values leave out spin–orbit coupling."], "values": {"mean_charges_e": {"Au": -0.39, "Zn": 0.66}, "charges_of_unlike_sites_e": {"Au1": -0.28, "Au2": -0.41, "Au3": -0.44}, "mean_basin_volumes_Å3": {"Au": 19.1, "Zn": 11.4}}, "structure": {"cell": {"a": 7.362, "b": 8.349, "c": 4.216}, "sites": [["Au", "2a", 0, 0, 0], ["Au", "4e", 0.25, 0.25, 0], ["Au", "4h", 0.2919, 0, 0.5], ["Zn", "2b", 0.5, 0, 0], ["Zn", "4j", 0, 0.2194, 0.5]], "relaxed_in": "r²SCAN", "starting_structure": "a calculated one from the Alexandria database"}, "ground_state": {"method": "r²SCAN", "program": "our DFT code", "energy_above_hull_meV_per_atom": 11, "magnetic_order": "none"}, "notes_on_the_results": {"notes": ["The remaining notes are on the crystal's structure and ground state.", "The crystal lies 11 meV per atom above another structure of this formula, one from the Materials Project in space group Ibam."]}, "run_times": {"this_property": ["Our DFT code, r²SCAN single point with Bader charges (8 atoms, 686 k-points): 24 s on 4 vCPUs (AMD EPYC)."]}}